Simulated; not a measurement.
{"formula": "SrCa5Pd6", "space_group": "Immm", "property": "optical response and colour of a metal", "method": {"name": "r²SCAN", "program": "dft", "known_error": "In our tests on 21 metals, its reflectance near 633 nm missed the measured one by 4 percentage points in the median, but by 19 to 28 in copper, TiN and AuAl₂, and in an earlier test by 38 in VN."}, "notes": ["The spectrum is that of independent particles, without local fields or spin–orbit coupling. The free electrons' damping isn't calculated, but taken as 0.1 eV. The transitions between bands are smeared by 0.1 eV, and their lifetimes, which would smooth peaks and dips, are left out.", "A reflectance is a flat surface's at normal incidence, and the colour is that of its mirror reflection in daylight. They and ε are means over polarisations. The film is free-standing and has that mean ε, and the sunlight is AM1.5G. The sphere is far smaller than the wavelength, and a value for a range is a mean over photon energy.", "The lowest plasmon is taken as the first energy at which ε₁ rises through zero with an ε₂ under 2, or under 5 if that zero is sharp. The strongest peak of energy loss can lie far higher. Over 8 eV ε₁ often grazes zero, so the plasmon can be many eV wide, and another zero could have counted. Its energy hasn't been tested against measurement."], "values": {"unscreened_plasma_energy_of_free_electrons_eV": 4.25, "least_unscreened_plasma_energy_over_polarisations_eV": 4.2, "polarisation_of_plasmon_and_onset": "none, as they are those of the mean ε", "lowest_plasmon_eV": 9.69, "interband_onset_eV": null, "reflectance_percent": {"450 nm": 48, "550 nm": 65, "633 nm": 72, "650 nm": 73}, "permittivity_at_633_nm": {"ε1": -11, "ε2": 8.5}, "interband_ε2": {"0.5 eV": 28, "0.75 eV": 40, "1 eV": 53, "1.25 eV": 35, "1.5 eV": 19, "2 eV": 7.8, "3 eV": 5.5, "5 eV": 3.8}, "plasmonic_quality_−ε1/ε2_at_633_nm": 1.3, "colour_CIELAB": {"L*": 84, "a*": 1, "b*": 16, "C*": 16}, "sunlight_absorbed_by_an_opaque_piece_percent": 33, "daylight_through_a_10_nm_film_percent": 47, "width_of_hyperbolic_range_eV": 0.0, "absorption_of_a_small_sphere_in_water_um2_per_um3": {"400 to 700 nm": 37, "700 to 1350 nm": 4.0}, "mean_interband_ε2_from_800_to_2500_nm": 37}, "structure": {"cell": {"a": 5.026, "b": 7.028, "c": 15.063}, "sites": [["Sr", "2a", 0, 0, 0], ["Ca", "2d", 0.5, 0, 0.5], ["Ca", "4i", 0, 0, 0.3311], ["Ca", "4j", 0.5, 0, 0.1652], ["Pd", "4h", 0, 0.2299, 0.5], ["Pd", "8l", 0, 0.2601, 0.1714]], "relaxed_in": "r²SCAN", "starting_structure": "a calculated one from the Alexandria database"}, "ground_state": {"method": "r²SCAN", "program": "dft", "energy_above_hull_meV_per_atom": 30, "magnetic_order": "none"}, "notes_on_the_results": {"notes": ["The free electrons' plasma energy is 4.25 eV (4.2 along a, 4.3 along b and 4.2 along c). The mean ε₁ first rises through zero at 0.80 eV, but with an ε₂ of 46 that is too damped to count as a plasmon. The lowest zero that is sharp, or has little loss, is the plasmon at 9.69 eV.", "Up to 8 eV, the mean ε₂ of the transitions between bands has local peaks of 53 at 1.0 eV, 4.3 at 5.2 eV and 5.7 at 6.2 eV. It is already over 1 at 0.3 eV, the lowest energy that is looked at, so no onset is given. A clear window, in which it stays under 1 just above the plasmon, is looked for only where the plasmon lies under 5 eV.", "Between 0.5 and 5 eV, a small sphere of it in water absorbs with its most prominent peak at 3.32 eV, where its cross-section for each volume is 70 μm² per μm³ and ε is −1.8 + 4.3i. The sphere's plasmon needs ε₁ near −3.5 and a small ε₂.", "From 0.71 eV to 0.99 eV, ε₁ is negative for one polarisation and positive for another. But to count as hyperbolic it has to be larger in size than ε₂ in both, and no such range is 0.05 eV wide. Within that stretch it comes nearest at 0.88 eV, where ε is 6.3 + 48i along a, −10 + 49i along b and 6.6 + 48i along c."]}, "run_times": {"this_property": ["r²SCAN single point with independent-particle optics (12 atoms, 240 k-points, 120-point k-mesh for the optics, 222 bands, k·p interpolation between the k-points): 3.0 min on 4 vCPUs (AMD EPYC)."]}}